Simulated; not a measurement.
{"material": "amorphous Hf₅₈Al₁₆La₁₃Ti₁₃ oxide", "family": "amorphous high-κ oxides", "design": {"base": "Hf", "second": "Al", "second_percent": 16, "third": "Ti", "third_percent": 13, "fourth": "La", "fourth_percent": 13, "nitrogen": 0}, "nominal_atomic_percent": {"Al": 5.6, "Hf": 20.32, "La": 4.55, "O": 64.97, "Ti": 4.55}, "method": "One cell of this glass, which learned potentials quenched from the melt and DFT then relaxed. One cell's values scatter about the glass's. Springs kept the hot anions from pairing. So fast a quench leaves more disorder than a real glass has, and the composition may really crystallise or unmix. VASP then calculated the cells in r²SCAN+rVV10 at one k-point, without spin. A cell counts as relaxed if no force is over 0.15 eV/Å. A learned potential proposes how the ions follow a strain or a field, and directions in which it slides are pinned. That can leave one cell's modulus a fifth too high. The moduli are Voigt's averages, an upper bound. Neighbours are counted within 1.32 times the cation's usual distance to its three nearest anions, and their means are over the cations. The mean bond length averages each kind of bond's median. The formation energy is from the elements' crystals and molecules, whose runs had their own cutoff and k-meshes, with no correction. The electrons' responses are plain r²SCAN's. The spectrum is of independent electrons on a finer mesh, with the empty bands raised by HSE06's shift. Tauc's line is fitted where α is 30,000 to 200,000 per cm, and no gap is given where it ends well below the cells' lowest transitions. The index is at 633 nm, from ε∞ in a finite field, with that spectrum's dispersion.", "check_against_measurements": {"summary": "Against measurements on dense films and bulk glasses of oxides and oxynitrides, this method's mean error, and its root-mean-square error in a change, were: density 1% low and 5% (45 cases); Young's modulus 18% low and 21% (29 cases); index 1% high and 3% (34 cases); dielectric constant κ 3% low and 37% (76 cases); Tauc gap 13% low and 23% (31 cases, and 1 with no value). Over amorphous materials of all sorts, they were 1% high and 2% for 50 bond lengths, and 1% high and 13% for 53 coordination numbers. No formation energy or thermal conductivity was compared.", "properties": {"density": {"bar": "met", "least_change_taken_as_resolved": "12%"}, "Young's modulus": {"bar": "missed, with an error in a change of 21% (23% among films), against a bar of 11% and 64% for predicting no change", "least_change_taken_as_resolved": "26%"}, "refractive index": {"bar": "missed, with an error in a change of 4.1% among films, against a bar of 3.5% and 19% for predicting no change", "least_change_taken_as_resolved": "7%"}, "dielectric constant κ": {"bar": "missed, with an error in a change of 37% (45% among films), against a bar of 15% and 90% for predicting no change", "least_change_taken_as_resolved": "57%"}, "Tauc gap": {"bar": "missed, with an error in a change of 23%, against a bar of 9% and 39% for predicting no change", "least_change_taken_as_resolved": "26%"}, "mean bond length": {"bar": "missed, with an error in a change of 2.7% among films, against a bar of 2% and 22% for predicting no change", "least_change_taken_as_resolved": "4%"}, "mean coordination number": {"bar": "missed, with an error in a change of 13% (15% among films), against a bar of 10% and 69% for predicting no change", "least_change_taken_as_resolved": "17%"}}}, "atoms_in_the_cell": {"Al": 6, "Hf": 20, "La": 4, "O": 65, "Ti": 5}, "density_g_per_cm3": 7.768, "youngs_modulus_gpa": 159.497, "mean_coordination": 6.143, "mean_bond_length_angstrom": 2.112, "formation_energy_ev_per_atom": -3.632, "bulk_modulus_gpa": 128.594, "shear_modulus_gpa": 61.664, "failures": [], "structure_from_the_learned_potential": {"cubic_cell_side_angstrom": 10.611, "positions_angstrom": {"Al": [[9.382, 4.864, 6.6], [1.715, 0.052, 9.66], [2.648, 2.526, 0.856], [1.394, 4.798, 2.44], [0.356, 1.041, 5.062], [9.055, 1.99, 2.914]], "Hf": [[4.323, 4.703, 7.657], [9.031, 1.904, 7.878], [1.391, 5.888, 8.895], [3.231, 2.883, 4.132], [0.482, 9.034, 6.794], [3.845, 5.444, 0.317], [4.724, 1.476, 9.216], [9.813, 3.724, 0.315], [9.365, 10.572, 0.26], [8.709, 9.242, 3.897], [7.297, 6.986, 6.15], [3.425, 0.158, 5.748], [0.049, 7.062, 1.168], [7.129, 9.992, 7.577], [8.817, 5.618, 3.65], [2.332, 8.081, 3.782], [6.36, 0.452, 1.888], [7.239, 5.195, 8.871], [4.844, 5.834, 3.418], [1.627, 5.549, 5.602]], "La": [[6.734, 2.783, 4.994], [6.745, 7.56, 1.242], [4.228, 8.389, 8.158], [1.682, 2.52, 7.715]], "O": [[10.006, 10.13, 5.377], [6.205, 1.619, 0.142], [8.363, 3.781, 7.733], [3.507, 0.99, 7.618], [1.237, 6.623, 2.749], [1.909, 9.003, 1.892], [7.808, 6.855, 9.899], [4.866, 4.092, 4.353], [10.337, 2.736, 9.302], [2.907, 6.37, 7.52], [5.317, 5.239, 9.481], [9.041, 7.483, 2.306], [7.493, 1.223, 6.755], [10.283, 5.26, 5.113], [10.254, 2.089, 6.344], [2.639, 1.711, 2.431], [5.266, 2.966, 8.069], [6.113, 2.485, 2.471], [9.992, 9.985, 2.386], [5.638, 10.348, 8.893], [5.205, 9.898, 6.372], [7.723, 4.039, 10.564], [0.515, 4.793, 7.383], [8.463, 0.402, 9.116], [3.93, 9.362, 4.231], [6.054, 5.505, 7.121], [2.454, 9.288, 6.761], [7.617, 9.898, 0.901], [6.546, 8.011, 7.757], [5.557, 5.198, 1.439], [7.874, 0.783, 3.476], [0.483, 7.57, 8.22], [2.035, 6.562, 0.142], [6.66, 9.206, 3.148], [4.045, 7.457, 2.354], [0.688, 0.106, 8.221], [9.145, 1.927, 1.143], [4.579, 7.475, 10.494], [4.258, 3.213, 0.362], [1.224, 3.598, 0.988], [2.713, 1.533, 9.963], [3.19, 6.397, 4.593], [9.939, 8.569, 10.467], [0.771, 0.378, 0.507], [8.487, 3.533, 3.451], [1.598, 4.124, 4.061], [2.999, 3.988, 6.259], [7.401, 9.22, 5.588], [1.59, 10.168, 4.151], [2.823, 9.346, 9.873], [5.565, 7.246, 5.052], [0.069, 1.61, 3.439], [2.02, 1.668, 5.425], [2.82, 4.438, 9.218], [10.132, 5.089, 1.968], [1.044, 7.613, 5.37], [6.9, 6.131, 3.194], [8.815, 7.423, 4.805], [4.72, 10.021, 1.337], [8.709, 6.249, 7.602], [4.612, 1.507, 4.743], [10.23, 5.764, 10.078], [7.882, 5.044, 5.465], [3.21, 4.758, 2.213], [9.048, 8.939, 7.742]], "Ti": [[3.565, 8.705, 0.9], [6.083, 3.364, 0.93], [1.102, 0.145, 2.459], [9.282, 7.605, 8.921], [5.652, 9.009, 4.732]]}}, "structure_relaxed_by_dft": {"cubic_cell_side_angstrom": 10.597, "positions_angstrom": {"Al": [[9.368, 4.848, 6.584], [1.71, 0.052, 9.648], [2.643, 2.521, 0.854], [1.392, 4.79, 2.435], [0.367, 1.035, 5.047], [9.039, 1.991, 2.905]], "Hf": [[4.317, 4.711, 7.634], [9.024, 1.893, 7.861], [1.381, 5.864, 8.89], [3.236, 2.891, 4.139], [0.468, 9.017, 6.794], [3.836, 5.432, 0.311], [4.724, 1.486, 9.214], [9.791, 3.721, 0.317], [9.349, 10.551, 0.261], [8.698, 9.234, 3.889], [7.297, 6.987, 6.144], [3.441, 0.165, 5.756], [0.068, 7.069, 1.165], [7.119, 9.981, 7.573], [8.816, 5.627, 3.633], [2.324, 8.075, 3.786], [6.34, 0.454, 1.908], [7.217, 5.178, 8.845], [4.839, 5.837, 3.421], [1.619, 5.542, 5.59]], "La": [[6.738, 2.802, 5.014], [6.723, 7.563, 1.237], [4.215, 8.375, 8.145], [1.682, 2.524, 7.71]], "O": [[9.999, 10.116, 5.366], [6.198, 1.616, 0.162], [8.335, 3.764, 7.696], [3.519, 1.01, 7.61], [1.233, 6.607, 2.765], [1.889, 8.972, 1.887], [7.797, 6.835, 9.887], [4.867, 4.098, 4.371], [10.317, 2.744, 9.285], [2.906, 6.352, 7.52], [5.297, 5.249, 9.455], [9.04, 7.486, 2.307], [7.493, 1.21, 6.73], [10.266, 5.256, 5.099], [10.248, 2.085, 6.326], [2.634, 1.706, 2.428], [5.284, 2.978, 8.068], [6.101, 2.485, 2.483], [9.971, 9.978, 2.373], [5.633, 10.344, 8.891], [5.212, 9.882, 6.378], [7.713, 4.033, 10.538], [0.504, 4.785, 7.373], [8.451, 0.39, 9.095], [3.921, 9.324, 4.254], [6.044, 5.505, 7.094], [2.445, 9.289, 6.753], [7.599, 9.896, 0.905], [6.535, 8.0, 7.754], [5.549, 5.195, 1.435], [7.866, 0.779, 3.47], [0.485, 7.547, 8.206], [2.018, 6.546, 0.152], [6.651, 9.191, 3.146], [4.035, 7.444, 2.35], [0.673, 0.107, 8.215], [9.126, 1.924, 1.135], [4.558, 7.458, 10.482], [4.252, 3.211, 0.363], [1.228, 3.599, 0.978], [2.714, 1.525, 9.952], [3.19, 6.389, 4.595], [9.934, 8.566, 10.446], [0.774, 0.385, 0.512], [8.478, 3.538, 3.434], [1.598, 4.112, 4.054], [2.999, 3.968, 6.239], [7.393, 9.2, 5.581], [1.588, 10.154, 4.132], [2.808, 9.329, 9.861], [5.566, 7.236, 5.035], [0.066, 1.603, 3.425], [2.026, 1.653, 5.419], [2.808, 4.414, 9.194], [10.124, 5.09, 1.956], [1.046, 7.599, 5.373], [6.896, 6.137, 3.176], [8.82, 7.421, 4.805], [4.707, 9.995, 1.343], [8.692, 6.222, 7.593], [4.623, 1.492, 4.716], [10.205, 5.767, 10.058], [7.873, 5.05, 5.45], [3.211, 4.752, 2.214], [9.026, 8.897, 7.721]], "Ti": [[3.546, 8.687, 0.9], [6.082, 3.364, 0.943], [1.097, 0.156, 2.45], [9.272, 7.573, 8.921], [5.649, 9.003, 4.729]]}}, "run_times": ["melt and quench on the learned potential PET-MAD-S 1.6 (with VASP's single points, to correct its pressure), 6 runs (97 to 100 atoms): 6,806 to 8,189 s each on 4 vCPUs (AMD EPYC).", "r²SCAN+rVV10 relaxation in VASP, 6 runs (97 to 100 atoms): 324 to 3,213 s each on 16 vCPUs (AMD EPYC, Intel Xeon).", "r²SCAN response to a field in VASP, 4 runs (97 to 100 atoms): 2,064 to 2,753 s each on 16 vCPUs (AMD EPYC).", "r²SCAN+rVV10 force constants in VASP, 4 runs (97 to 100 atoms): 929 to 1,442 s each on 16 vCPUs (AMD EPYC).", "r²SCAN+rVV10 elastic constants in VASP, 6 runs (97 to 100 atoms): 1,057 to 3,816 s each on 16 vCPUs (AMD EPYC, Intel Xeon).", "HSE06 levels in VASP, 4 runs (97 to 100 atoms): 220 to 469 s each on 16 vCPUs (AMD EPYC, Intel Xeon).", "r²SCAN optical spectrum in VASP, 4 runs (97 to 100 atoms): 1,136 to 1,604 s each on 16 vCPUs (AMD EPYC)."]}